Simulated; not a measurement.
{"formula": "FePt3", "space_group": "Pm-3m", "property": "dilute substitutional solute", "of": {"solute": "Mn"}, "method": {"name": "r²SCAN supercell, relaxed in a fixed cell and corrected for its strain", "program": "dft", "known_error": "In pure non-magnetic metals, plain r²SCAN missed 22 measured heats of solution by 0.13 eV on average and up to 0.5, 32 changes of volume by 0.6 Å³ and up to 3.8, with transition metals' the worst, and 18 bindings with a vacancy by 0.07 eV and up to 0.2, and all three heats at saturation were 0.3 to 0.7 eV too high; no compound was checked; no magnet was checked in this functional."}, "notes": ["One atom of Mn took the place of one of Fe or Pt in an antiferromagnetic supercell of 64 atoms that repeats every 11.0 Å, and the atoms were relaxed in the fixed cell. Each of three unlike sites was calculated.", "The values leave out spin–orbit coupling.", "The remaining notes are on the crystal's structure and ground state.", "A non-collinear magnetic order, of which none was calculated, may be lower.", "r²SCAN can give a metal moments that are too large, or that the real one lacks, and can choose the wrong order."], "caution": "The crystal's structure or ground state is in some doubt; see the notes after the results.", "structure": {"cell": {"a": 3.884}, "sites": [["Fe", "1a", 0, 0, 0], ["Pt", "3c", 0, 0.5, 0.5]], "relaxed_in": "r²SCAN", "starting_structure": "a measured one from the Crystallography Open Database"}, "values": {"replaces": "Fe", "heat_of_solution_from_its_element_eV": -1.82, "chemical_potential_of_the_replaced_atom_for_that_heat_from_its_element_eV": -0.96, "heat_of_solution_at_saturation_eV": 0.04, "change_of_volume_Å3_per_solute_atom": 1.3, "solute_moment_μB": 4.2}, "ground_state": {"method": "r²SCAN", "program": "dft", "energy_above_hull_meV_per_atom": 0, "magnetic_order": "antiferromagnetic"}, "notes_on_the_results": {"notes": ["Its heat of solution on Fe is −1.82 eV, counted from antiferromagnetic δ-Mn (space group Im-3m, lower in r²SCAN than its usual form), so dissolving it gives off heat. That is for the growth of the host that favours the solute most, with a chemical potential, counted from the element at 0 K, of −0.96 eV for Fe, in equilibrium with solid FePt₅ from OQMD. The heat would be −1.21 eV on Pt and −1.06 eV on Pt, in the growth that favours each. So those differences needn't be site preferences. The Mn prefers the site of Fe to that of Pt by 0.80 eV where the host is grown poorest in Fe, and the site of Fe to that of Pt by 0.03 eV where it is poorest in Pt. At saturation the heat on Fe is 0.04 eV, with chemical potentials, counted from the elements at 0 K, of −1.33 eV for Mn and −0.43 eV for Fe, in equilibrium with solid MnFePt₆ (structure by analogy). That heat depends on how stable solid MnFePt₆ really is, for which only a predicted structure was used. The higher the heat at saturation, the less dissolves.", "With the Mn on Fe, relaxing moves the nearest atoms: 12 Pt by 0.02 Å outwards. The Mn stays on the site, and as nearest neighbours has 12 Pt at 2.76 Å. By the cell's stress and the host's bulk modulus, each atom of Mn would swell the crystal by 1.3 Å³, or 9% of a mean atom's volume. The Mn has a moment of 4.15 μB. A real solute's may fluctuate or be screened, which this calculation can't show, and its size and heat depend on it. The cell has a net moment of 0.16 μB, against the solute's.", "On Pt the Mn would change the volume by −1.1 Å³, has a moment of 3.92 μB, and has 8 Pt at 2.69 Å and 4 Fe at 2.80 Å. On Pt it would change the volume by −0.6 Å³, has a moment of 3.94 μB, and has 8 Pt at 2.67 to 2.70 Å and 4 Fe at 2.77 to 2.84 Å.", "No site between the atoms was calculated. Each cell was relaxed again after the Mn had been pushed 0.3 Å off its place, so that no symmetry could hold it. That gained no more than 0.02 eV. A lower form may still have been missed. Zero-point motion and the entropy of vibrations are left out.", "The remaining notes are on the crystal's structure and ground state.", "Learned potentials relaxed some other structures of this formula and put them higher, and DFT didn't calculate them, so one may still be lower.", "In its magnetic order, a distortion strains the crystal by up to 0.8%, which is averaged out in the structure that is given."]}, "run_times": {"this_property": ["Choice of a supercell: 3 s on 16 vCPUs (AMD EPYC).", "r²SCAN single point (8 atoms, 1,152 k-points, spin-polarised): 12 s on 16 vCPUs (AMD EPYC).", "r²SCAN single point, 11 runs (spin-polarised): from 12 s (8 atoms, 1,152 k-points) to 5.0 min (64 atoms, 144 k-points) on 16 vCPUs (AMD EPYC), summing to 13 min.", "r²SCAN relaxation in a fixed cell, 10 runs (64 atoms, 16 k-points, spin-polarised): from 35 s (3 steps) to 3.2 min (5 steps) on 16 vCPUs (AMD EPYC), summing to 16 min.", "Together these used 7.9 vCPU-hours.", "Its runs, timed or not, include those on the perfect crystal, but not any shared ones behind its elements' energies and its competing phases."]}}